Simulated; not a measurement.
{"formula": "Ca2TeO5", "space_group": "C2/c", "property": "lattice thermal conductivity", "of": {"temperature_K": 300}, "method": {"name": "the phonons' Boltzmann equation with three-phonon, four-phonon and isotope scattering, and wave-like tunnelling between branches, on forces from r²SCAN", "program": "The DFT code, phono3py 4.13 and FourPhonon 1.3, with our own scripts for the force constants", "known_error": "In our test of r²SCAN near 300 K on 44 crystals that are bonded in three dimensions, it lay typically 13% above single crystals' measured values and 50% above polycrystals', and one in ten was off by a factor of 2."}, "notes": ["The crystal is taken as perfectly ordered, and any mixing of its elements on one kind of site, as in a solid solution, would usually lower the conductivity, and greatly if their masses differ widely.", "The conductivity is a mean over directions, for the perfect lattice as it is at 0 K, whether or not that survives to this temperature.", "The force constants were fitted to the forces in 86 randomly displaced supercells, with Born charges found by perturbation theory with r²SCAN.", "The strongest bonds set the cubic forces' share, which says little of a loosely held atom.", "The carriers' medians are weighted by the heat that each mode carries, and that of the free path needn't be the product of the other two. These medians follow whichever modes still carry the heat, so more scattering can raise them.", "Branches are counted from the lowest at each wavevector.", "The phonons' mesh has 378 wavevectors, and a listed mode's share of the heat is that of all its equivalent wavevectors together. The modes nearest Γ also stand for the longer waves that the mesh misses, so their shares, and those of the lowest frequencies, depend on the mesh.", "Tunnelling between branches is in the conductivity, and is left out of the shares of the heat and of the medians.", "An element's sites are numbered in the order in which the structure lists them.", "Wavevectors q are in the reciprocal axes of the conventional cell.", "The values leave out spin–orbit coupling.", "The remaining notes are on the crystal's structure and ground state.", "The gap in r²SCAN is typically 20 to 30% too narrow, by our tests."], "structure": {"cell": {"a": 12.021, "b": 5.632, "c": 7.229, "beta": 123.25}, "sites": [["Ca", "8f", 0.1566, 0.48, 0.4923], ["Te", "4a", 0, 0, 0], ["O", "4e", 0, 0.84, 0.25], ["O", "8f", 0.0559, 0.3009, 0.1358], ["O", "8f", 0.1813, 0.0907, 0.6264]], "relaxed_in": "r²SCAN", "starting_structure": "a calculated one from the Open Quantum Materials Database"}, "values": {"conductivity_W_per_m_K": 4.4, "conductivity_by_axis_W_per_m_K": {"a": 4.1, "b": 4.1, "c": 5.4}, "principal_conductivities_W_per_m_K": [3.8, 4.1, 5.4], "isotopically_pure_conductivity_W_per_m_K": 4.4, "conductivity_in_100_nm_grains_W_per_m_K": 3.3, "conductivity_by_axis_within_one_100_nm_grain_W_per_m_K": {"a": 3.2, "b": 2.9, "c": 4.2}, "frequency_below_which_heat_is_carried_in_100_nm_grains_cm-1": {"50%": 83, "90%": 317}, "percent_of_heat_by_the_lowest_three_branches_in_100_nm_grains": 60, "lattice_thermal_diffusivity_mm2_per_s": 1.8, "isochoric_heat_capacity_MJ_per_m3_K": 2.47, "heat_carriers": {"median_free_path_nm": 25, "median_speed_km_per_s": 3.5, "median_lifetime_ps": 6.0, "percent_of_heat_capacity_that_carries_half_the_heat": 0.69}, "frequency_below_which_heat_is_carried_cm-1": {"50%": 68, "90%": 242}, "percent_of_heat_by_frequency_cm-1": {"0 to 50": 33, "50 to 100": 36, "100 to 150": 12, "150 to 200": 6, "200 to 250": 5, "250 to 300": 2, "300 to 350": 2, "350 to 400": 1, "over 400": 5}, "percent_of_heat_by_branch": {"1": 19, "2": 33, "3": 19, "4": 5, "5": 3, "6": 1, "7 to 48": 20}, "modes_that_carry_the_most_heat": [{"branch": 2, "at": "q = (0, 1/9, 1/7)", "equivalent_wavevectors": 4, "frequency_cm-1": 44, "speed_km_per_s": 4.3, "lifetime_ps": 26, "percent_of_heat": 3.9}, {"branch": 3, "at": "q = (0, 1/9, 0)", "equivalent_wavevectors": 2, "frequency_cm-1": 40, "speed_km_per_s": 5.8, "lifetime_ps": 28, "percent_of_heat": 3.5}, {"branch": 2, "at": "q = (1/3, 1/9, −1/7)", "equivalent_wavevectors": 4, "frequency_cm-1": 49, "speed_km_per_s": 4.3, "lifetime_ps": 20, "percent_of_heat": 3.4}, {"branch": 3, "at": "q = (0, 0, 1/7)", "equivalent_wavevectors": 2, "frequency_cm-1": 55, "speed_km_per_s": 7.0, "lifetime_ps": 12, "percent_of_heat": 2.8}, {"branch": 2, "at": "q = (0, 0, 1/7)", "equivalent_wavevectors": 2, "frequency_cm-1": 34, "speed_km_per_s": 4.4, "lifetime_ps": 30, "percent_of_heat": 2.8}, {"branch": 2, "at": "q = (0, 1/9, 0)", "equivalent_wavevectors": 2, "frequency_cm-1": 25, "speed_km_per_s": 3.8, "lifetime_ps": 49, "percent_of_heat": 2.6}, {"branch": 3, "at": "q = (0, 1/9, 1/7)", "equivalent_wavevectors": 4, "frequency_cm-1": 62, "speed_km_per_s": 6.1, "lifetime_ps": 9.0, "percent_of_heat": 2.6}, {"branch": 2, "at": "q = (1/3, 0, −1/7)", "equivalent_wavevectors": 2, "frequency_cm-1": 41, "speed_km_per_s": 4.6, "lifetime_ps": 16, "percent_of_heat": 2.1}], "heat_capacity_weighted_anharmonic_linewidth_percent_of_frequency": 2.3, "cubic_forces_at_classical_thermal_displacements_percent_of_harmonic": 14, "four_phonon_percent_of_heat_carrying_phonons_scattering": 6, "tunnelling_percent_of_conductivity": 10}, "ground_state": {"method": "r²SCAN", "program": "dft", "energy_above_hull_meV_per_atom": 40, "magnetic_order": "none"}, "notes_on_the_results": {"notes": ["The direction of the lowest principal value lies 8° from the normal to b and c.", "The conductivity would be 6% higher without four-phonon scattering, and unchanged in the relaxation-time approximation.", "Our own correction for the longest sound waves, which phono3py's mesh samples poorly, gives 14% of the conductivity.", "The grains' walls are taken to scatter every phonon. The conductivity in grains includes 0.46 W/(m K) of tunnelling, which was calculated again with the walls' scattering added to the modes' widths. The values by axis within one grain include tunnelling.", "Tunnelling isn't calculated again for the mean values without four-phonon scattering and with one isotope of each element, but is held at 0.46 W/(m K).", "By the fitted force constants, the lowest optical mode at Γ is 92 cm⁻¹, moving the atoms mostly along b, with 46% of its kinetic energy on Ca, 34% on Te and 20% on O (12% on O2); and the lowest mode of the waves that double the cell, at the zone-boundary point q = (1, 0, 0), is 70 cm⁻¹, moving the atoms mostly along c, with 66% of its kinetic energy on Te and 27% on O (12% on O3). A mode can be low because its atoms are heavy, so these shares needn't show which atom is held most loosely.", "A separate calculation of its harmonic spectrum, by frozen waves, found no imaginary mode at its own wavevectors.", "The remaining notes are on the crystal's structure and ground state.", "Another structure of this formula, one built by analogy with a form of Ca₂UO₅, in space group P2_1/c, lies 38 meV per atom below the crystal."]}, "run_times": {"this_property": ["Drawing of randomly displaced supercells: 2 s on 4 vCPUs (AMD EPYC).", "r²SCAN single point, 30 runs: from 17 s (48 atoms, 6 k-points) to 28 s (64 atoms, 4 k-points) on 4 vCPUs (Intel Xeon), summing to 12 min.", "r²SCAN single point, 60 runs: from 7 s (80 atoms, 4 k-points) to 32 s (80 atoms, 2×2×2 k-mesh) on 16 vCPUs (Intel Xeon), summing to 14 min.", "r²SCAN DFPT permittivity and Born charges with their ground state (16 atoms, 48 k-points, further k-points of its own for the field's response): 20 s on 16 vCPUs (Intel Xeon).", "phono3py and FourPhonon, phonon Boltzmann transport with three-phonon scattering and randomly sampled four-phonon processes, after a fit of force constants to given forces (16 atoms, 378 three-phonon q-points): 5.4 min on 16 vCPUs (Intel Xeon).", "Together these used 6.1 vCPU-hours."]}}